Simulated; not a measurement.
{"formula": "AlPS4", "space_group": "P222", "property": "band gap under pressure", "method": {"name": "r²SCAN+rVV10, from cells of slightly less and more volume with the shape and atoms relaxed, at 0 K", "program": "dft", "known_error": "In our tests of r²SCAN on nine mostly stiff crystals without moments, the gap's dE/d ln V was on average 1.0 eV from the measured one and its dE/dP 7 meV per GPa, though a soft crystal's error per GPa can be many times that."}, "notes": ["Its molecules, chains or layers are only weakly bound to one another, so the modulus, and any slope per GPa, is rough.", "The remaining notes are on the crystal's structure and ground state.", "A real form can lie above another if it is made at high pressure or temperature. DFT can also misrank two forms, as r²SCAN puts rutile above anatase, and hcp Co above bcc.", "The gap in r²SCAN+rVV10 is typically 20 to 30% too narrow, by our tests."], "caution": "Some of these results are doubtful; see the notes after them.", "structure": {"cell": {"a": 5.639, "b": 5.643, "c": 9.51}, "sites": [["Al", "1a", 0, 0, 0], ["Al", "1f", 0.5, 0, 0.5], ["P", "1b", 0.5, 0, 0], ["P", "1h", 0.5, 0.5, 0.5], ["S", "4u", 0.275, 0.2076, 0.8816], ["S", "4u", 0.2889, 0.2761, 0.3838]], "relaxed_in": "r²SCAN+rVV10", "starting_structure": "a measured one from the Crystallography Open Database"}, "values": {"gap_slope_with_pressure_meV_per_GPa": -24.2, "gap_slope_with_log_volume_eV": 0.27, "least_direct_gap_slope_with_log_volume_eV": 0.81, "hydrostatic_bulk_modulus_GPa": 11.1}, "ground_state": {"method": "r²SCAN+rVV10", "program": "dft", "energy_above_hull_meV_per_atom": 23, "band_gap_eV": 2.86, "magnetic_order": "none"}, "notes_on_the_results": {"notes": ["With 2% less and more volume (steps of 0.02 in ln V), and the shape and atoms relaxed, the pressure changes by +0.24 and −0.21 GPa, which is a bulk modulus of 11.1 GPa. Each 1% of volume changes a by 0.08%, b by 0.08% and c by 0.85%.", "The r²SCAN+rVV10 gap changes by −4 meV when squeezed and by +7 meV when stretched, so dE/d ln V is 0.27 eV and dE/dP is −24.2 meV per GPa.", "The least direct gap changes by −15 meV when squeezed and by +17 meV when stretched, so its dE/d ln V is 0.81 eV and its dE/dP is −73.4 meV per GPa.", "Its elastic constants didn't settle whether the structure is mechanically stable, and these results are for it with its symmetry kept.", "A slope of under 1 eV in the volume is within the method's error, so even its sign is unsure.", "The remaining notes are on the crystal's structure and ground state.", "Its volume ends 5% larger than in the measured structure from which it began, which is beyond the usual error.", "The crystal lies 23 meV per atom above another structure of this formula, one built by analogy with a form of GaPS₄, in space group P2_1/c."]}, "run_times": {"this_property": ["r²SCAN+rVV10 relaxation in a fixed cell, 6 runs (12 atoms, 120 k-points): from 9 s (1 step) to 16 s (3 steps) on 16 vCPUs (AMD EPYC), summing to 75 s.", "r²SCAN+rVV10 single point with band energies, 3 runs (12 atoms, 36 k-points, bands at 76 k-points): 9 to 11 s each on 16 vCPUs (AMD EPYC), summing to 31 s.", "Together these used 28 vCPU-minutes."]}}